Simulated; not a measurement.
{"formula": "ZnH4C4O4", "space_group": "C2", "property": "refractive index and optical absorption", "method": {"name": "r²SCAN by independent particles, moved to HSE06's gap, without excitons, local fields, phonons or spin–orbit coupling", "program": "dft", "known_error": "In our tests on 54 crystals with direct gaps over 1.2 eV, it missed the refractive index measured below the gap by 3% on average, while Abbe numbers were about a quarter too high, and absorption near the edge was often only half the measured."}, "notes": ["Local fields, which are strong in a molecule or a molecular ion, would lower the index most along its bonds, and can halve the birefringence, though they hardly changed a carbonate's.", "The onsets share the error of HSE06's gap. In our tests on 19 crystals other than halides to which it gave over 6 eV, HSE06 missed the measured gap, mostly an edge of absorption, by 0.65 eV on average, and was usually too narrow.", "Coordinates of k are in the reciprocal axes of the conventional cell.", "The remaining notes are on the crystal's structure and ground state.", "The gap in r²SCAN is typically 20 to 30% too narrow, by our tests."], "structure": {"cell": {"a": 7.554, "b": 6.092, "c": 6.262, "beta": 108.68}, "sites": [["Zn", "2a", 0, 0, 0], ["H", "4c", 0.1202, 0.3458, 0.683], ["H", "4c", 0.2057, 0.5069, 0.5085], ["C", "4c", 0.0963, 0.4992, 0.5873], ["C", "4c", 0.1301, 0.681, 0.759], ["O", "4c", 0.0042, 0.808, 0.2503], ["O", "4c", 0.2116, 0.2015, 0.0916]], "relaxed_in": "r²SCAN", "starting_structure": "a measured one from the Crystallography Open Database"}, "values": {"refractive_index_at_long_wavelengths": 1.57, "electronic_permittivity": 2.48, "refractive_index_at_589_nm": 1.59, "refractive_index_at_589_nm_by_polarisation": {"at 12° from c": 1.52, "along b": 1.57, "at 31° from a": 1.68}, "birefringence_at_long_wavelengths": 0.148, "birefringence_at_589_nm": 0.156, "abbe_number": 59, "onset_of_direct_absorption_at_1_per_μm_eV": 7.09, "onset_above_band_gap_eV": 0.2, "onset_of_direct_absorption_at_10_per_μm_eV": 7.17, "direct_absorption_at_589_nm_per_μm": 0, "efficiency_of_an_ideal_solar_cell_0.5_μm_thick_by_direct_absorption_percent": 0.0}, "ground_state": {"method": "r²SCAN", "program": "dft", "energy_above_hull_meV_per_atom": 102, "magnetic_order": "none"}, "notes_on_the_results": {"notes": ["Every transition is moved up by 1.35 eV, which makes the least direct gap 7.09 eV, as in HSE06. The band gap in HSE06 is 6.90 eV, and without phonons nothing is absorbed between the two.", "The transition across r²SCAN's least direct gap, at a point near k = (0.34, 0.35, −0.19), is weak: its Kane energy 2|p|²/m is 0.17 eV, as a mean over polarisations. The first transition at that point whose mean Kane energy is 1 eV or more lies 0.75 eV higher. But absorption is strong just above that gap, so the transition across the least direct gap doesn't describe the edge.", "The polarisations' onsets lie close together: their spread, from where one reaches 1 per μm to where all do, is 0.01 eV.", "Up to 14 eV, the mean ε₂, smoothed by 0.1 eV, has peaks of 2.7 at 8.0 eV and 2.0 at 10.2 eV."]}, "run_times": {"this_property": ["HSE06 single point with band energies (13 atoms, 45 k-points, bands at 8 k-points): 14 s on 16 vCPUs (AMD EPYC).", "r²SCAN single point with independent-particle optics (13 atoms, 147 k-points, 64 bands, k·p interpolation between the k-points): 36 s on 4 vCPUs (AMD EPYC).", "r²SCAN single point with independent-particle optics (13 atoms, 147 k-points, 1 k-point for the optics, 24 empty bands): 19 s on 4 vCPUs (AMD EPYC).", "Together these used 7.4 vCPU-minutes."]}}